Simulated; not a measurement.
{"formula": "Pb(AsF6)F", "space_group": "P-1", "property": "surface energy and band edges", "of": {"face": "(0 1 1)", "termination": "PbF, with F at 0.24 Å beneath it as cut"}, "method": {"name": "r²SCAN+rVV10 on a slab, with HSE06 for the band edges that are marked so", "program": "dft", "known_error": "In our tests on ten faces, ionisation energies were on average 0.4 eV off in HSE06 and 0.8 in r²SCAN, and up to 1.1 and 1.7 too low (MgO), and seven faces' affinities 0.3 and 0.4 eV off on average, and up to 0.9 and 1.2; the surface energy is untested."}, "notes": ["Layers, chains or molecules can stay where the learned potential left them, with forces under the limit, so the outer atoms' moves are unsure.", "The cut breaks only long contacts, 3.8 Pb–F (2.80 Å) per nm², for the two new faces together.", "The slab is bare and stoichiometric. A learned potential (PET-OMat) chose its cut and starting positions, from which r²SCAN+rVV10 relaxed it, with its middle held. A reconstruction may have been missed.", "The remaining notes are on the crystal's structure and ground state.", "Without spin–orbit coupling, the gap in r²SCAN+rVV10 of a halide of Tl or Pb is typically about 10% too narrow.", "With spin–orbit coupling a gap in r²SCAN+rVV10 is usually too narrow, so it needn't be nearer the real one than the gap without."], "structure": {"cell": {"a": 4.608, "b": 7.194, "c": 7.355, "alpha": 106.36, "beta": 101.82, "gamma": 90.48}, "sites": [["Pb", "2i", 0.1753, 0.3466, 0.2914], ["As", "2i", 0.3508, 0.1868, 0.7858], ["F", "2i", 0.0702, 0.063, 0.8395], ["F", "2i", 0.1261, 0.185, 0.563], ["F", "2i", 0.2106, 0.4062, 0.8941], ["F", "2i", 0.2807, 0.5753, 0.5892], ["F", "2i", 0.3684, 0.6877, 0.2668], ["F", "2i", 0.4266, 0.8002, 0.9886], ["F", "2i", 0.4831, 0.9678, 0.6798]], "relaxed_in": "r²SCAN+rVV10", "starting_structure": "a measured one from the Crystallography Open Database", "slab": {"atoms": 90, "thickness_A": 21.4, "surface_cell": {"a": 4.61, "b": 11.65, "gamma": 82.9}}}, "values": {"surface_energy_J_per_m2": 0.34, "ionisation_energy_eV": 8.34, "electron_affinity_eV": 3.32, "ionisation_energy_hse06_eV": 8.93, "electron_affinity_hse06_eV": 2.91, "gap_at_face_eV": 5.01, "tensile_surface_stress_averaged_over_directions_N_per_m": 0.0, "outer_atoms_move_out_from_slab_middle_A": {"F": -0.01, "Pb": -0.25}}, "ground_state": {"method": "r²SCAN+rVV10", "program": "dft", "energy_above_hull_meV_per_atom": 0, "magnetic_order": "none"}, "notes_on_the_results": {"notes": ["The values leave out spin–orbit coupling, which takes the crystal's gap from 5.01 to 4.88 eV, and can move both band edges."]}, "run_times": {"this_property": ["The learned potential PET-OMat, first guess at the structure, which DFT may not use (18 atoms): 18 s on 4 vCPUs (Intel Xeon).", "The learned potential PET-OMat, screening and relaxations of candidate slabs, 4 runs (at most 128 atoms): from 2.8 min (1 face) to 15 min (16 faces) on 16 vCPUs, summing to 30 min.", "r²SCAN+rVV10 relaxation in a fixed cell, 8 runs (cell with vacuum): from 37 s (54 atoms, 6 k-points, 9 steps) to 1.8 min (162 atoms, 6 k-points, 6 steps) on 16 vCPUs (AMD EPYC), summing to 8.4 min.", "r²SCAN+rVV10 single point, 15 runs: from 7 s (18 atoms, 60 k-points) to 91 s (162 atoms, 6 k-points, cell with vacuum) on 16 vCPUs (AMD EPYC), summing to 6.6 min.", "r²SCAN+rVV10 single point with band energies, 4 runs (cell with vacuum): from 63 s (90 atoms, 9 k-points, bands at 17 k-points) to 4.5 min (90 atoms, 10 k-points, bands at 22 k-points) on 16 vCPUs (AMD EPYC), summing to 11 min.", "r²SCAN+rVV10 single point with band energies, 2 runs (18 atoms, bands at 1 k-point): 13 s (24 k-points) and 16 s (40 k-points) on 4 vCPUs (AMD EPYC).", "HSE06 single point with band energies (18 atoms, 24 k-points, bands at 3 k-points): 15 s on 16 vCPUs (AMD EPYC).", "HSE06 single point, 4 runs (cell with vacuum): from 63 s (54 atoms, 4 k-points) to 2.4 min (108 atoms, 2 k-points) on 16 vCPUs (AMD EPYC), summing to 6.5 min.", "Together these used 17 vCPU-hours.", "These runs were for 4 cuts of its faces together."]}}